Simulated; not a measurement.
{"step": "AlH2(Cp)* → AlH2* + (Cp)*", "abbreviations": {"Cp": "cyclopentadienyl, C5H5"}, "face": "RhAl(110)", "about": "Part of a network of reactions for the thermal atomic layer deposition of RhAl on itself. The slab was cut from the crystal at rev-vdW-DF2's lattice (a = 2.990 Å), and is 6.4 Å thick, with its lowest 50% of atoms held and Al and Rh outermost. In rev-vdW-DF2 it had the lowest surface energy of 8 endings of 5 low-index faces that aren't polar, each in its smallest cell, at chemical potentials midway between those of the film's equilibria with its two neighbouring solids. In rev-vdW-DF2's tests of this slab with Cl, CO and an adatom, a finer k-mesh than the energies' moved an energy of adsorption by up to 0.04 eV (2.3%), a wider cell (where the site was the same) by 0.009 eV (0.5%), and more held layers by 0.06 eV (3.7%), where the percentages are of those energies' mean size.", "method": "Plane-wave PAW DFT in our DFT code. rev-vdW-DF2 made the structures and vibrations, from starts that learned potentials proposed, and r²SCAN+rVV10, optB88-vdW and RPBE are single points on those structures. optB88-vdW is close kin to rev-vdW-DF2, so their agreement shows little, and RPBE has no dispersion, so it binds large fragments too weakly. A star marks what is adsorbed. Each fragment is alone in its cell on a clean face, where a film that grows is crowded and rough. Energies are electronic, with no zero-point energy unless they say so. The slab is Al32Rh32, with its lowest 32 atoms held, in a cell of 1.01 nm² by 22.5 Å, with a dipole correction. Its k-mesh is 2×2 shifted for structures and 3×3 for energies, which are extrapolated from a Gaussian smearing of 0.2 eV. Each energy had a search for lower electronic states. rev-vdW-DF2's also tested for a magnet, and the other methods have spin only where it found one. Wavenumbers are with the slab held still, so by the reduced mass the stretch of a bond to one of its atoms is too low, by up to about half where that atom is much the lighter. Reactants and products are each at their lowest found, and apart, from runs that aren't among those timed here. Free molecules and solids were relaxed in rev-vdW-DF2 too, in cells and meshes of their own, and each method has one cutoff for them and the slab. Atoms count as bonded within 1.22 times the sum of their covalent radii plus 0.1 Å, and hollows of different stacking aren't told apart.", "search": "The learned potential PET-MAD began 32 scans, and refined the lowest, which it also tried at 24 other places. Another learned potential climbed from 32 copies of the lowest tops. DFT tried 3 of the lowest paths, and a lower one may exist. Moves between sites and conformers are taken to be faster than the step. One calculator jumped between all these structures, which is the likely cause of any warning on its trajectory's energy.", "known_errors": ["Against 15 barriers of small molecules on Ru, Rh, Ir and NiAl, derived from measurements (three are those of functionals that match molecular beams, one of them RPBE), the mean absolute error was 0.41 eV (46% of the mean size) in rev-vdW-DF2, 0.50 (55%) in r²SCAN+rVV10, 0.35 (39%) in optB88-vdW and 0.16 (18%) in RPBE. On average rev-vdW-DF2 put the 7 from the gas 0.56 eV (77%) too low, the 5 splittings on the surface 0.29 eV (31%) too low and the 3 recombinations 0.28 eV (22%) too high. In rev-vdW-DF2, 29 differences between them of over 0.2 eV (0.87 on average) were 58% off, and 86% had the right sign. So rev-vdW-DF2 missed our pass mark (0.2 eV and 25%, with differences under 50% off and 85% right in sign). RPBE met it. Trends between faces are barely tested. No measured case had a halogen, a precursor or a large ligand, or was on Mo or a silicide.", "In all 26 whole reactions that were checked against tabulated enthalpies (of metal halides, carbonyls and RuO₄), all four methods put the way from the gaseous precursor to the film too far uphill, by a mean 1.6 to 1.9 eV a molecule (47% to 57% of the mean size). Their spread doesn't show this error, and how it's shared among the steps is unknown.", "A random 162 steps were searched again on PET-MAD alone, about three times as hard and from another seed. In rev-vdW-DF2 its top was over 0.1 eV lower (about 14% of a typical barrier) in 24, and that much higher in 11. Only 10 of the lower ones were converged saddles that lead to the products, and those were at most 0.5 eV lower.", "As a test of the program alone, VASP made r²SCAN+rVV10 single points on the same structures for 1099 steps of smaller fragments without spin. Its barriers differed from our DFT code's by a mean 0.004 eV (0.6% of their mean size), and by at most 0.03."], "outcome": "The top is a saddle that was converged on DFT's forces, with a negative curvature along its mode. DFT relaxations from its two sides gave the structures before and after it. Those could stop at 0.05 eV/Å, so either may be a shelf and no true minimum.", "top_above_the_reactants_eV": {"rev-vdW-DF2": 0.35, "r²SCAN+rVV10": 0.44, "optB88-vdW": 0.29, "RPBE": 0.24, "range": "0.20 eV, 61% of their mean size (0.15 eV without RPBE)"}, "top_above_the_free_molecule_eV": {"rev-vdW-DF2": -2.97, "r²SCAN+rVV10": -3.38, "optB88-vdW": -2.74, "RPBE": -1.54, "range": "1.84 eV, 69% of their mean size (0.64 eV without RPBE)", "signs": "agree"}, "reaction_energy_eV": {"rev-vdW-DF2": 0.14, "r²SCAN+rVV10": 0.22, "optB88-vdW": 0.06, "RPBE": -0.03, "range": "0.25 eV, 222% of their mean size (0.16 eV without RPBE)", "signs": "too near zero to tell"}, "rates": {"about": "By transition-state theory, at kT/h over the highest in free energy of the top and the two sides, with no tunnelling, diffusion or count of equivalent paths. Where two fragments meet, a constant is per site, and is to be multiplied by both coverages. The adsorbate's atoms vibrate harmonically on a rigid slab, with imaginary modes and those under 50 cm⁻¹ raised to that, which understates the entropy of what is loosely bound.", "°C": [200, 300, 400], "forward": {"rev-vdW-DF2_zero_point_change_to_the_top_eV": -0.02, "rev-vdW-DF2_prefactor_over_the_top_at_300_°C_per_s": "2.9e+13", "log10_rate_constant_per_s": {"rev-vdW-DF2": [9.9, 10.6, 11.0], "r²SCAN+rVV10": [8.9, 9.8, 10.4], "optB88-vdW": [10.6, 11.1, 11.5], "RPBE": [11.0, 11.5, 11.9], "range": [2.1, 1.7, 1.5], "range_without_RPBE": [1.7, 1.3, 1.1]}}, "backward": {"rev-vdW-DF2_zero_point_change_to_the_top_eV": -0.01, "rev-vdW-DF2_prefactor_over_the_top_at_300_°C_per_s": "1.4e+12", "log10_rate_constant_per_s": {"rev-vdW-DF2": [9.9, 10.3, 10.6], "r²SCAN+rVV10": [9.9, 10.3, 10.6], "optB88-vdW": [9.8, 10.2, 10.5], "RPBE": [9.3, 9.8, 10.2], "range": [0.6, 0.5, 0.4], "range_without_RPBE": [0.1, 0.1, 0.1]}}, "from_the_gas": {"about": "Of an ideal gas that is trapped at every collision, and then either leaves or takes this step, on 15 sites a nm².", "collisions_per_site_and_s_at_10_Pa": [8300.0, 7600.0, 7000.0], "log10_chance_per_collision": {"rev-vdW-DF2": [0.0, 0.0, 0.0], "r²SCAN+rVV10": [0.0, 0.0, 0.0], "optB88-vdW": [0.0, 0.0, 0.0], "RPBE": [0.0, 0.0, 0.0], "range": [0.0, 0.0, 0.0], "range_without_RPBE": [0.0, 0.0, 0.0]}}}, "in_rev-vdW-DF2": {"apart": {"AlH2(Cp)*": "Al to 2 Al and 2 Rh; C to 1 Rh (×4); C to 1 Al; H to 1 Rh", "AlH2*": "Al to 2 Al and 2 Rh; H to 1 Rh", "(Cp)*": "C to 1 Rh (×3)"}, "along_the_path": {"before": {"eV_against_the_top_on_the_structures_mesh": -0.32, "parting_Al1–C10_Å": 2.22, "bonded": "Al to 2 Al and 2 Rh; C to 1 Rh (×4); C to 1 Al; H to 1 Rh"}, "top": {"eV_against_the_top_on_the_structures_mesh": 0.0, "parting_Al1–C10_Å": 2.58, "bonded": "Al to 2 Al and 2 Rh; C to 1 Rh (×3); H to 1 Rh"}, "after": {"eV_against_the_top_on_the_structures_mesh": -0.09, "parting_Al1–C10_Å": 3.07, "bonded": "Al to 2 Al and 2 Rh; C to 1 Rh (×2); C to 1 Al and 1 Rh; H to 1 Rh"}}, "at_the_top": {"bonds_to_the_slab_Å": {"Al1–Rh(s)": [2.44, 2.51], "Al1–Al(s)": [2.8, 2.98], "C4–Rh(s)": [2.31], "C6–Rh(s)": [2.32], "C8–Rh(s)": [2.37], "H13–Rh(s)": [1.65]}, "own_bonds_Å": {"C2–C4": 1.43, "C4–C6": 1.48, "C6–C8": 1.44, "C2–C10": 1.41, "C8–C10": 1.47, "Al1–H12": 1.59, "Al1–H13": 1.99}, "bader_charge_e": 0.37, "bader_charges_e": {"Al1": 1.9, "C2": -0.06, "C4": -0.11, "C6": -0.16, "C8": -0.11, "C10": -0.3}, "work_function_eV": {"clean": 5.05, "with_it": 4.45}, "d_band_centre_of_the_bonded_atoms_when_clean_eV": -1.61, "largest_move_of_a_slab_atom_Å": 0.16, "wavenumbers_cm-1": "129i 96 114 117 146 178 256 270 281 312 460 550 568 577 653 694 730 773 779 811 867 880 950 965 1020 1034 1050 1223 1288 1295 1361 1390 1712 1848 3033 3059 3093 3109 3111", "structure_Å": "Al1 0.00 0.00 1.87; C2 -1.97 2.53 2.55; H3 -1.05 3.03 2.84; C4 -3.16 3.21 2.13; H5 -3.37 4.23 2.44; C6 -4.22 2.19 2.02; H7 -5.25 2.41 2.30; C8 -3.61 0.91 2.24; H9 -4.16 0.03 2.57; C10 -2.21 1.14 2.59; H11 -1.68 0.47 3.28; H12 0.43 -0.21 3.38; H13 -1.14 -1.61 1.57; Al(s) -1.68 1.11 -0.07; Al(s) 1.82 -1.38 -0.05; Rh(s) -0.84 -1.39 -0.05; Rh(s) 0.88 1.06 -0.15; Rh(s) -2.58 3.53 -0.08; Rh(s) -4.25 1.13 -0.03"}}, "notes": ["No barrier was sought between the gas and its adsorbed state."], "notes_on_the_results": {"doubts": ["AlH2(Cp)* has a ring that lies on the slab, and holds its Al by only one carbon, so it's well on the way to splitting."]}, "run_times": ["a search for a fragment's poses with the learned potential PET-MAD (77 atoms): 421 s on 16 vCPUs (AMD EPYC).", "a search for a step's saddles with the learned potential PET-MAD (77 atoms): 774 s on 16 vCPUs (Intel Xeon).", "rev-vdW-DF2 search for a saddle and its ends in our DFT code, with the learned potential PET-MAD choosing the steps, 2 runs (77 atoms): 308 to 674 s each on 16 vCPUs (Intel Xeon).", "rev-vdW-DF2 relaxation of a slab in our DFT code (64 atoms): 21 s on 16 vCPUs (AMD EPYC).", "rev-vdW-DF2 single point on a slab in our DFT code, with a search for lower electronic states, 3 runs (64 to 77 atoms): 12 to 166 s each on 16 vCPUs (AMD EPYC).", "r²SCAN+rVV10 single point on a slab in our DFT code, with a search for lower electronic states, 2 runs (64 to 77 atoms): 55 to 91 s each on 16 vCPUs (AMD EPYC).", "optB88-vdW single point on a slab in our DFT code, with a search for lower electronic states, 2 runs (64 to 77 atoms): 19 to 28 s each on 16 vCPUs (AMD EPYC).", "RPBE single point on a slab in our DFT code, with a search for lower electronic states, 2 runs (64 to 77 atoms): 16 to 22 s each on 16 vCPUs (AMD EPYC).", "searches for saddles and their ends with a learned potential, and not DFT (77 atoms): 8 s on one shared H100.", "rev-vdW-DF2 force constants of an adsorbate by finite differences in our DFT code, 3 runs (77 atoms): 232 to 812 s each on 16 vCPUs (AMD EPYC, Intel Xeon)."]}